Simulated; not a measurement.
{"material": "amorphous Al₇₆Ba₁₂Sr₁₂ oxynitride with 31% N", "nominal_atomic_percent": {"Al": 34.63, "Ba": 5.47, "N": 16.88, "O": 37.56, "Sr": 5.47}, "how_its_cells_were_made": "The learned potential PET-MAD-S 1.6 cooled 6 melts of about 101 atoms (starting temperature 3400 to 4000 K) at 75 to 89 K/ps, with its pressure corrected to DFT's, to 45% of their starting temperature, and then to 300 K in a few ps. VASP, in r²SCAN+rVV10 without spin, then relaxed each glass's atoms and volume at 0 K. Springs kept the hot anions from pairing. So fast a quench leaves more disorder than a real glass has, and the composition may really crystallise or unmix.", "cells": 6, "density": {"method": "The volume that VASP's r²SCAN+rVV10 gave after the learned potential's quench.", "known_error": "It was 4% from the measured density (root mean square) in 45 oxide glasses and dense films.", "g_per_cm3": 3.69}, "thermal_conductivity": {"method": "Calculated by the harmonic theory of Allen and Feldman, in r²SCAN+rVV10 without spin, by our plane-wave PAW DFT code. That relaxed each cell's atoms again at its volume, to 0.003 eV/Å, and found its force constants by perturbation theory, at 500 eV and Γ. They were interpolated to 4×4×4 wavevectors, with the long-ranged forces of the Born charges. A mode's diffusivity sums its couplings to the others by the heat flux, and we gave that sum's delta function a Gaussian's standard deviation of 1.3 to 1.4 meV, which is four spacings of the lower half of the modes. The modes have Bose–Einstein statistics, and the structure is frozen at every temperature. Anharmonicity, the long free paths of sound waves, any electrons' heat and a film's interfaces are left out.", "known_error": "It usually reads low, and it failed its check on films. For about 55 bulk oxide glasses at room temperature, it gave a median 0.8 of the measured value, and 0.65 to 1.1 for eight in ten. About a quarter of those were measured as diffusivities, which we multiplied by our own heat capacities. For 19 oxide and nitride films the median was 0.8 too, but that range was 0.5 to 1.6, and it predicted the changes between one laboratory's films no better than assuming none. In–Zn and In–Ga–Zn oxides read 0.45 to 0.75, and no oxide of Hf or Zr could be checked. Other temperatures are nearly unchecked, and the cold values can be much lower still, as Si₃N₄'s was at 100 K.", "numerical_tests": "In tests on three to fourteen oxide cells each, other k-points, a higher cutoff or HSE06 moved the value at 300 K by under 2%. Twice the atoms moved Al₂O₃'s by 2%, and SiO₂'s by −1 ± 8%. VASP's force constants, with our own sum, agreed within 3% in two cells.", "at_300_k_w_per_m_k": 0.877, "its_standard_error_over_the_cells": 0.02, "by_cell_at_300_k_w_per_m_k": {"1": 0.863, "2": 0.852, "3": 0.864, "4": 0.896, "5": 0.947, "6": 0.84}, "thermal_diffusivity_at_300_k_mm2_per_s": 0.417, "by_temperature_w_per_m_k": {"100 K": 0.374, "150 K": 0.562, "200 K": 0.701, "250 K": 0.803, "300 K": 0.877, "400 K": 0.972, "500 K": 1.03, "600 K": 1.06}}, "minimum_thermal_conductivity": {"method": "Cahill and Pohl's formula, for comparison, with the speeds of sound from Voigt's averages of VASP's r²SCAN+rVV10 elastic constants. For those a learned potential proposed how the ions follow a strain.", "known_error": "For about 75 oxides and nitrides, the value at 300 K was a median 1.0 times the measured one, and 0.7 to 1.6 for eight in ten. Such cells' Young's moduli average about a fifth under the measured ones, so the speeds are probably a tenth low.", "longitudinal_and_transverse_speeds_km_per_s": [6.52, 3.53], "at_300_k_w_per_m_k": 1.1, "at_high_temperature_w_per_m_k": 1.3}, "thermodynamics": {"method": "Our harmonic sums over the same r²SCAN+rVV10 modes of our DFT code, at constant volume.", "known_error": "They weren't checked against measurements. They leave out anharmonicity, expansion, the glass transition and the configurational entropy.", "heat_capacity_j_per_g_k": {"100 K": 0.207, "150 K": 0.325, "200 K": 0.425, "250 K": 0.507, "300 K": 0.57, "400 K": 0.657, "500 K": 0.71, "600 K": 0.743}, "vibrational_entropy_at_300_k_j_per_k_and_mole_of_atoms": 16.6, "zero_point_energy_mev_per_atom": 81.9}, "vibrations": {"method": "Our sums over the same harmonic r²SCAN+rVV10 modes and Allen–Feldman diffusivities of our DFT code, with the cells pooled. A participation ratio is 1 where all atoms share a mode's energy equally.", "known_error": "They weren't checked against measurements. In four cells of various glasses, VASP's wavenumbers agreed within about 5 cm⁻¹ (root mean square). So small a cell describes the lowest band poorly, and overstates a localised mode's participation ratio.", "columns": ["per cent of the modes", "their mean diffusivity in mm²/s", "per cent of the conductivity at 300 K", "their mean participation ratio at Γ", "per cent of the infrared intensity at Γ, by the Born charges of every cell"], "by_wavenumber_per_cm": {"0 to 100": [7.5, 0.495, 12.9, 0.1, 1.1], "100 to 200": [13.1, 0.493, 21.5, 0.32, 3.7], "200 to 300": [14.5, 0.514, 23.2, 0.47, 4.4], "300 to 400": [14.0, 0.47, 18.4, 0.44, 7.5], "400 to 500": [11.0, 0.371, 10.0, 0.4, 8.4], "500 to 600": [10.1, 0.274, 5.6, 0.33, 12.4], "600 to 700": [10.3, 0.224, 3.8, 0.29, 24.1], "700 to 800": [9.2, 0.21, 2.5, 0.22, 21.9], "800 to 900": [7.5, 0.226, 1.7, 0.17, 12.9], "900 to 1000": [2.5, 0.142, 0.3, 0.07, 3.1], "1000 to 1100": [0.3, 0.038, 0.0, 0.02, 0.5]}}, "dielectric_response": {"method": "Perturbation theory in r²SCAN+rVV10 by our DFT code, on a shifted 2×2×2 mesh, with the ions' part from the harmonic modes at Γ. One soft mode can dominate that part in a cell, so these are medians over every cell.", "known_error": "These weren't themselves checked against measurements. In 356 oxide cells both constants were a median 2% above those of a method in VASP, whose static constant erred by about 25% against measured oxides. That one was 1.6 to 1.8 times too high for five of nine films with much La or Zr, and only 0.4 to 0.6 of the four highest measured constants, those of Nb₂O₅, SrTa₂O₆, LaLuO₃ and a bismuth borate.", "electronic_dielectric_constant": 3.34, "static_dielectric_constant": 10.9, "mean_born_charges_e": {"Al": 2.5, "Ba": 2.68, "N": -2.28, "O": -2.02, "Sr": 2.48}}, "run_times": ["r²SCAN+rVV10 relaxation, perturbation theory with a field and Allen–Feldman sums in our DFT code, 6 runs (101 atoms): 381 to 490 s each on 16 vCPUs (AMD EPYC)."]}